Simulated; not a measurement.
{"formula": "SrRhAs2", "space_group": "Cmcm", "property": "optical response and colour of a metal", "method": {"name": "r²SCAN", "program": "dft", "known_error": "In our tests on 21 metals, its reflectance near 633 nm missed the measured one by 4 percentage points in the median, but by 19 to 28 in copper, TiN and AuAl₂, and in an earlier test by 38 in VN."}, "notes": ["The spectrum is that of independent particles, without local fields or spin–orbit coupling. The free electrons' damping isn't calculated, but taken as 0.1 eV. The transitions between bands are smeared by 0.1 eV, and their lifetimes, which would smooth peaks and dips, are left out.", "A reflectance is a flat surface's at normal incidence, and the colour is that of its mirror reflection in daylight. They and ε are means over polarisations. The film is free-standing and has that mean ε, and the sunlight is AM1.5G. The sphere is far smaller than the wavelength, and a value for a range is a mean over photon energy.", "The lowest plasmon is taken as the first energy at which ε₁ rises through zero with an ε₂ under 2, or under 5 if that zero is sharp. The strongest peak of energy loss can lie far higher. Over 8 eV ε₁ often grazes zero, so the plasmon can be many eV wide, and another zero could have counted. Its energy hasn't been tested against measurement."], "structure": {"cell": {"a": 4.454, "b": 16.814, "c": 4.555}, "sites": [["Sr", "4c", 0, 0.1055, 0.25], ["Rh", "4c", 0, 0.3133, 0.25], ["As", "4c", 0, 0.4584, 0.25], ["As", "4c", 0, 0.7469, 0.25]], "relaxed_in": "r²SCAN", "starting_structure": "a calculated one from the Alexandria database"}, "values": {"unscreened_plasma_energy_of_free_electrons_eV": 4.07, "least_unscreened_plasma_energy_over_polarisations_eV": 2.32, "polarisation_of_plasmon_and_onset": "along c", "lowest_plasmon_eV": 15.12, "interband_onset_eV": null, "reflectance_percent": {"450 nm": 41, "550 nm": 44, "633 nm": 46, "650 nm": 47}, "permittivity_at_633_nm": {"ε1": 0.1, "ε2": 12}, "interband_ε2": {"0.5 eV": 48, "0.75 eV": 29, "1 eV": 22, "1.25 eV": 17, "1.5 eV": 13, "2 eV": 11, "3 eV": 7.6, "5 eV": 7.9}, "colour_CIELAB": {"L*": 72, "a*": 0, "b*": 3, "C*": 3}, "sunlight_absorbed_by_an_opaque_piece_percent": 45, "daylight_through_a_10_nm_film_percent": 36, "width_of_hyperbolic_range_eV": 0.0, "absorption_of_a_small_sphere_in_water_um2_per_um3": {"400 to 700 nm": 23, "700 to 1350 nm": 8.6}, "mean_interband_ε2_from_800_to_2500_nm": 23}, "ground_state": {"method": "r²SCAN", "program": "dft", "energy_above_hull_meV_per_atom": 38, "magnetic_order": "none"}, "notes_on_the_results": {"notes": ["The free electrons' plasma energy is 4.07 eV (4.7 along a, 2.3 along b and 4.7 along c). The plasmon is given for light polarised along c, where the crystal conducts best. That polarisation's ε₁ first rises through zero at 3.34 eV, but with an ε₂ of 6.4 that is too damped to count as a plasmon. The lowest zero that is sharp, or has little loss, is the plasmon at 15.12 eV.", "Up to 8 eV, the mean ε₂ of the transitions between bands has a local peak of 8.3 at 5.6 eV. For light polarised along c, the ε₂ of the transitions between bands is already over 1 at 0.3 eV, the lowest energy that is looked at, so no onset is given. A clear window, in which it stays under 1 just above the plasmon, is looked for only where the plasmon lies under 5 eV.", "At 633 nm, by axis, ε is −1.0 + 5.8i along a, 5.3 + 17i along b and −4.0 + 12i along c. Depending on the polarisation, it reflects 38% along a, 47% along b and 53% along c, a contrast of 16 points by the unrounded values.", "The absorption of a small sphere of it in water has no strong, clear peak between 0.5 and 5 eV, but rises to 47 μm² per μm³ by 5 eV. The sphere's plasmon needs ε₁ near −3.5 and a small ε₂.", "From 0.59 eV to 3.39 eV, ε₁ is negative for one polarisation and positive for another, and that is the widest of several such stretches. But to count as hyperbolic it has to be larger in size than ε₂ in both, and no such range is 0.05 eV wide. Within that stretch it comes nearest at 1.68 eV, where ε is −3.8 + 6.6i along a, 6.3 + 17i along b and −7.3 + 13i along c."]}, "run_times": {"this_property": ["r²SCAN single point with independent-particle optics (8 atoms, 384 k-points, 192-point k-mesh for the optics, 128 bands, k·p interpolation between the k-points): 90 s on 4 vCPUs (AMD EPYC)."]}}